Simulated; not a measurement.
{"material": "amorphous Al₆₄B₃₀Ge₆ oxide", "family": "silicate glasses and oxynitrides", "design": {"base": "Al", "second": "Ge", "second_percent": 6, "third": "B", "third_percent": 30, "fourth": null, "fourth_percent": 0, "nitrogen": 0}, "nominal_atomic_percent": {"Al": 25.3, "B": 11.86, "Ge": 2.37, "O": 60.47}, "method": "One cell of this glass, which learned potentials quenched from the melt and DFT then relaxed. One cell's values scatter about the glass's. Springs kept the hot anions from pairing. So fast a quench leaves more disorder than a real glass has, and the composition may really crystallise or unmix. VASP then calculated the cells in r²SCAN+rVV10 at one k-point, without spin. A cell counts as relaxed if no force is over 0.15 eV/Å. A learned potential proposes how the ions follow a strain or a field, and directions in which it slides are pinned. That can leave one cell's modulus a fifth too high. The moduli are Voigt's averages, an upper bound. Neighbours are counted within 1.32 times the cation's usual distance to its three nearest anions, and their means are over the cations. The mean bond length averages each kind of bond's median. The formation energy is from the elements' crystals and molecules, whose runs had their own cutoff and k-meshes, with no correction. The electrons' responses are plain r²SCAN's. The spectrum is of independent electrons on a finer mesh, with the empty bands raised by HSE06's shift. Tauc's line is fitted where α is 30,000 to 200,000 per cm, and no gap is given where it ends well below the cells' lowest transitions. The index is at 633 nm, from ε∞ in a finite field, with that spectrum's dispersion.", "check_against_measurements": {"summary": "Against measurements on dense films and bulk glasses of oxides and oxynitrides, this method's mean error, and its root-mean-square error in a change, were: density 1% low and 5% (45 cases); Young's modulus 18% low and 21% (29 cases); index 1% high and 3% (34 cases); dielectric constant κ 3% low and 37% (76 cases); Tauc gap 13% low and 23% (31 cases, and 1 with no value). Over amorphous materials of all sorts, they were 1% high and 2% for 50 bond lengths, and 1% high and 13% for 53 coordination numbers. No formation energy or thermal conductivity was compared.", "properties": {"density": {"bar": "met", "least_change_taken_as_resolved": "12%"}, "Young's modulus": {"bar": "missed, with an error in a change of 21% (23% among films), against a bar of 11% and 64% for predicting no change", "least_change_taken_as_resolved": "26%"}, "refractive index": {"bar": "missed, with an error in a change of 4.1% among films, against a bar of 3.5% and 19% for predicting no change", "least_change_taken_as_resolved": "7%"}, "dielectric constant κ": {"bar": "missed, with an error in a change of 37% (45% among films), against a bar of 15% and 90% for predicting no change", "least_change_taken_as_resolved": "57%"}, "Tauc gap": {"bar": "missed, with an error in a change of 23%, against a bar of 9% and 39% for predicting no change", "least_change_taken_as_resolved": "26%"}, "mean bond length": {"bar": "missed, with an error in a change of 2.7% among films, against a bar of 2% and 22% for predicting no change", "least_change_taken_as_resolved": "4%"}, "mean coordination number": {"bar": "missed, with an error in a change of 13% (15% among films), against a bar of 10% and 69% for predicting no change", "least_change_taken_as_resolved": "17%"}}}, "atoms_in_the_cell": {"Al": 26, "B": 12, "Ge": 3, "O": 63}, "density_g_per_cm3": 3.102, "mean_coordination": 4.22, "mean_bond_length_angstrom": 1.717, "formation_energy_ev_per_atom": -2.864, "static_dielectric_constant": 8.233, "refractive_index": 1.661, "tauc_gap_ev": 5.58, "electronic_dielectric_constant": 2.718, "hse06_gap_between_levels_at_gamma_ev": 4.997, "failures": ["It gave no elastic constants. They came out unstable, which this method's noise can cause."], "structure_from_the_learned_potential": {"cubic_cell_side_angstrom": 10.337, "positions_angstrom": {"Al": [[5.28, 0.847, 8.544], [8.188, 4.285, 7.599], [6.978, 8.672, 4.873], [9.366, 6.689, 5.482], [6.048, 10.081, 2.561], [1.404, 1.7, 7.003], [3.921, 0.87, 1.123], [6.028, 6.719, 9.573], [8.984, 6.881, 8.535], [5.521, 3.932, 8.896], [9.81, 8.772, 3.586], [0.296, 8.688, 0.923], [3.747, 4.899, 3.826], [5.154, 8.455, 7.058], [3.315, 4.219, 6.611], [7.591, 7.764, 1.303], [1.429, 3.956, 2.052], [7.986, 10.105, 7.334], [4.982, 7.38, 3.89], [5.492, 2.777, 3.175], [8.554, 4.548, 2.403], [10.24, 10.054, 9.011], [0.929, 6.372, 2.763], [9.348, 1.459, 4.645], [6.23, 5.916, 6.555], [2.423, 4.183, 9.372]], "B": [[4.588, 8.439, 0.781], [8.198, 0.193, 0.678], [1.145, 5.961, 7.606], [8.916, 3.863, 9.93], [3.067, 8.377, 4.967], [1.91, 0.063, 2.652], [8.866, 4.008, 4.909], [0.377, 2.475, 9.032], [6.246, 5.392, 2.447], [2.136, 9.149, 6.878], [0.955, 6.678, 10.114], [7.31, 1.872, 9.476]], "Ge": [[6.37, 1.322, 5.607], [2.168, 2.076, 4.34], [3.028, 9.42, 9.169]], "O": [[2.558, 8.256, 7.819], [3.558, 8.152, 10.306], [1.047, 9.331, 2.491], [8.649, 8.236, 4.931], [2.225, 5.23, 3.12], [9.289, 8.003, 1.97], [7.802, 1.442, 0.404], [6.132, 7.013, 5.2], [10.253, 7.45, 9.74], [8.077, 2.971, 8.916], [8.044, 6.244, 6.931], [5.468, 6.91, 7.856], [3.785, 3.144, 3.542], [7.697, 7.326, 9.758], [1.543, 2.91, 8.407], [6.724, 9.139, 6.607], [9.052, 3.692, 6.211], [1.895, 5.205, 6.837], [9.421, 10.024, 0.259], [6.249, 2.754, 4.717], [5.2, 1.354, 6.86], [1.355, 9.562, 9.874], [2.702, 2.636, 5.986], [1.906, 8.745, 5.594], [5.851, 2.301, 9.48], [5.706, 7.684, 0.722], [9.276, 0.101, 3.632], [1.09, 2.699, 3.177], [6.252, 8.378, 3.184], [3.838, 4.036, 8.299], [6.401, 4.342, 7.375], [4.31, 5.11, 5.497], [0.583, 1.581, 5.466], [8.851, 3.059, 3.907], [3.228, 7.65, 3.826], [8.729, 5.291, 4.448], [0.059, 6.653, 7.186], [2.077, 0.1, 7.37], [4.563, 9.548, 1.592], [10.294, 1.35, 8.324], [2.289, 0.811, 1.602], [6.329, 0.058, 4.344], [8.312, 4.086, 0.76], [4.743, 9.481, 8.378], [6.511, 4.074, 2.57], [8.121, 1.043, 6.048], [1.501, 5.811, 9.108], [7.358, 9.679, 1.369], [2.463, 3.84, 0.68], [3.757, 0.766, 9.704], [9.287, 9.121, 7.902], [0.297, 7.187, 4.156], [1.368, 6.978, 1.055], [10.29, 4.991, 2.179], [4.277, 8.696, 5.561], [7.149, 0.634, 8.621], [5.323, 1.396, 2.121], [2.489, 0.393, 3.897], [9.087, 5.032, 8.942], [10.213, 3.14, 10.052], [5.005, 5.859, 2.903], [5.654, 5.143, 10.065], [7.353, 6.136, 2.155]]}}, "structure_relaxed_by_dft": {"cubic_cell_side_angstrom": 10.327, "positions_angstrom": {"Al": [[5.269, 0.84, 8.541], [8.179, 4.288, 7.59], [6.973, 8.669, 4.858], [9.351, 6.672, 5.469], [6.032, 10.079, 2.561], [1.412, 1.701, 7.004], [3.923, 0.891, 1.118], [6.024, 6.725, 9.55], [8.983, 6.877, 8.513], [5.515, 3.924, 8.894], [9.806, 8.751, 3.578], [0.298, 8.677, 0.921], [3.76, 4.881, 3.825], [5.151, 8.444, 7.031], [3.327, 4.216, 6.611], [7.579, 7.766, 1.289], [1.426, 3.931, 2.052], [7.98, 10.096, 7.33], [4.948, 7.394, 3.902], [5.504, 2.769, 3.187], [8.551, 4.573, 2.416], [10.23, 10.037, 9.006], [0.964, 6.359, 2.763], [9.356, 1.447, 4.639], [6.202, 5.895, 6.532], [2.424, 4.174, 9.37]], "B": [[4.583, 8.435, 0.778], [8.194, 0.198, 0.691], [1.16, 5.961, 7.588], [8.903, 3.877, 9.933], [3.018, 8.382, 4.945], [1.921, 0.053, 2.649], [8.853, 3.99, 4.897], [0.371, 2.476, 9.034], [6.236, 5.404, 2.449], [2.101, 9.132, 6.874], [0.962, 6.663, 10.102], [7.302, 1.873, 9.479]], "Ge": [[6.374, 1.33, 5.613], [2.18, 2.062, 4.346], [3.016, 9.409, 9.153]], "O": [[2.513, 8.231, 7.813], [3.554, 8.14, 10.29], [1.054, 9.307, 2.49], [8.64, 8.222, 4.92], [2.234, 5.2, 3.123], [9.273, 8.002, 1.962], [7.806, 1.453, 0.418], [6.114, 7.028, 5.205], [10.249, 7.439, 9.727], [8.067, 2.974, 8.909], [8.033, 6.226, 6.91], [5.459, 6.904, 7.839], [3.795, 3.123, 3.558], [7.694, 7.329, 9.73], [1.533, 2.92, 8.397], [6.71, 9.151, 6.588], [9.048, 3.692, 6.205], [1.921, 5.221, 6.812], [9.409, 10.008, 0.256], [6.26, 2.773, 4.731], [5.192, 1.365, 6.86], [1.348, 9.551, 9.874], [2.706, 2.64, 5.996], [1.86, 8.747, 5.584], [5.838, 2.297, 9.485], [5.709, 7.686, 0.71], [9.279, 0.09, 3.625], [1.093, 2.674, 3.178], [6.226, 8.379, 3.186], [3.835, 4.023, 8.299], [6.392, 4.335, 7.374], [4.336, 5.101, 5.497], [0.594, 1.565, 5.467], [8.848, 3.035, 3.898], [3.186, 7.654, 3.801], [8.703, 5.275, 4.419], [0.061, 6.644, 7.171], [2.081, 0.099, 7.375], [4.556, 9.553, 1.582], [10.284, 1.345, 8.33], [2.291, 0.808, 1.598], [6.329, 0.073, 4.337], [8.301, 4.101, 0.775], [4.725, 9.467, 8.351], [6.497, 4.084, 2.578], [8.131, 1.04, 6.048], [1.509, 5.796, 9.092], [7.344, 9.673, 1.371], [2.476, 3.815, 0.685], [3.753, 0.77, 9.69], [9.283, 9.106, 7.887], [0.293, 7.158, 4.148], [1.375, 6.964, 1.056], [10.295, 4.987, 2.182], [4.24, 8.673, 5.547], [7.14, 0.62, 8.627], [5.33, 1.404, 2.117], [2.515, 0.377, 3.895], [9.078, 5.037, 8.934], [10.205, 3.148, 10.057], [4.994, 5.872, 2.914], [5.648, 5.152, 10.046], [7.344, 6.151, 2.153]]}}, "run_times": ["melt and quench on the learned potential PET-MAD-S 1.6 (with VASP's single points, to correct its pressure), 6 runs (99 to 104 atoms): 3,633 to 6,654 s each on 4 vCPUs (AMD EPYC, Intel Xeon).", "r²SCAN+rVV10 relaxation in VASP, 6 runs (99 to 104 atoms): 381 to 623 s each on 16 vCPUs (AMD EPYC, Intel Xeon).", "r²SCAN response to a field in VASP, 4 runs (99 to 104 atoms): 570 to 905 s each on 16 vCPUs (AMD EPYC, Intel Xeon).", "r²SCAN+rVV10 force constants in VASP, 4 runs (99 to 104 atoms): 882 to 1,055 s each on 16 vCPUs (AMD EPYC).", "r²SCAN+rVV10 elastic constants in VASP, 5 runs (99 to 101 atoms): 952 to 1,770 s each on 16 vCPUs (AMD EPYC).", "HSE06 levels in VASP, 4 runs (99 to 104 atoms): 147 to 174 s each on 16 vCPUs (AMD EPYC).", "r²SCAN optical spectrum in VASP, 4 runs (99 to 104 atoms): 475 to 1,049 s each on 16 vCPUs (AMD EPYC).", "r²SCAN+rVV10 elastic constants in VASP, with no result: 1,218 s on 16 vCPUs (AMD EPYC)."]}